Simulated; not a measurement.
{"formula": "Na4MgF6", "space_group": "R-3c", "property": "effective masses", "method": {"name": "r²SCAN without spin–orbit coupling or phonons, as the bare bands' conductivity masses, averaged over each edge's carriers at 300 K", "program": "The DFT code and BoltzTraP2 26.3.1", "known_error": "We have no test on bands as narrow as its holes', whose masses depend strongly on the functional, and whose real carriers often hop as small polarons, while in our tests the electrons' masses of 12 semiconductors were 8% off HSE06's."}, "notes": ["A carrier's mass is the harmonic mean over directions.", "The distance to the next band is the least at one k-point, among the states within 0.1 eV of the edge.", "Coordinates of k are in the reciprocal axes of the conventional cell.", "The remaining notes are on the crystal's structure and ground state.", "The gap of a halide in r²SCAN is typically 25 to 35% too narrow, by our tests."], "caution": "Some of these results are doubtful; see the notes after them.", "structure": {"cell": {"a": 9.135, "c": 11.014}, "sites": [["Na", "6a", 0, 0, 0.25], ["Na", "18e", 0.3545, 0, 0.25], ["Mg", "6b", 0, 0, 0], ["F", "36f", 0.0329, 0.1887, 0.3958]], "relaxed_in": "r²SCAN", "starting_structure": "a calculated one from the Alexandria database"}, "values": {"electron_mass_mₑ": 0.58, "electron_density_of_states_mass_mₑ": 0.58, "effective_density_of_conduction_states_at_300_K_per_cm3": 1.1e+19, "conduction_bottom_at": "Γ", "distance_to_the_next_conduction_band_eV": 3.22, "hole_mass_mₑ": 17, "hole_masses_by_direction_mₑ": {"in the ab plane": 14, "along c": 32}, "hole_density_of_states_mass_mₑ": 31, "effective_density_of_valence_states_at_300_K_per_cm3": 4.3e+21, "valence_top_at": "near k = (0, 0.58, 0.42)", "distance_to_the_next_valence_band_eV": 0.0}, "ground_state": {"method": "r²SCAN", "program": "dft", "energy_above_hull_meV_per_atom": 52, "magnetic_order": "none"}, "notes_on_the_results": {"notes": ["A check of the slopes at some points suggests that the interpolation makes the holes about 8% too heavy."]}, "run_times": {"this_property": ["r²SCAN single point with band energies (22 atoms, 32 k-points, bands at 35 k-points): 22 s on 4 vCPUs (Intel Xeon).", "r²SCAN single point with band energies, 4 runs (22 atoms, 32 k-points): from 14 s (bands at 136 k-points) to 30 s (bands at 320 k-points) on 16 vCPUs (Intel Xeon), summing to 83 s.", "BoltzTraP2, band interpolation and Boltzmann transport (22 atoms, 14 bands, 332 irreducible k-points): 10 s on 4 vCPUs (AMD EPYC).", "Together these used 24 vCPU-minutes."]}}